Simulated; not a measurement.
{"formula": "Ca2ZnSi2O7", "space_group": "P-42_1m", "property": "the electronic and static permittivities, Born charges and optical vibrations at Γ", "method": {"name": "the dielectric response, starting from the crystal as relaxed in HSE06+D3", "program": "our DFT code", "run_in": "HSE06+D3", "as_run": ["Our DFT code calculated the response to a field and the vibrations at Γ by perturbation theory in HSE06+D3, for the relaxed crystal. The force constants come from a coarser k-mesh than usual, and are corrected by the change that r²SCAN shows between the two."], "by_quantity": ["birefringence: HSE06+D3, of the electrons alone, at long wavelengths; in size", "refractive index: HSE06+D3, of the electrons alone, at long wavelengths"], "in_general": "Perturbation theory gives the electronic permittivity and, except in most magnets, the Born charges. Where it can't take the ground state's functional, another stands in. Harmonic vibrations give the ions' part. Against measurements, r²SCAN's electronic permittivity was typically 5% off (HSE06's 2%), at worst 31% high or 66% low, and the top frequency 3%. Across 120 crystals, r²SCAN's static permittivity was typically 4% off below 20, and 21% above. Our DFT code gives the electrons' response and force constants. A repeat uses VASP. Our own scripts take slopes where runs give only forces or Berry phases, impose symmetry and sum rules, find the modes, and apply Gonze and Lee's formulas."}, "notes": ["Our DFT code calculated the response to a field and the vibrations at Γ by perturbation theory in HSE06+D3, for the relaxed crystal. The force constants come from a coarser k-mesh than usual, and are corrected by the change that r²SCAN shows between the two."], "values": {"electronic_permittivity": 2.78, "static_permittivity": 10.4, "refractive_index": 1.667, "birefringence": 0.007, "lowest_optical_vibration_at_Γ_in_cm⁻¹": 62, "highest_vibration_at_Γ_without_the_longitudinal_shift_in_cm⁻¹": 1051, "highest_vibration_at_Γ_with_the_longitudinal_shift_in_cm⁻¹": 1116}, "structure": {"cell": {"a": 7.76, "c": 4.956}, "sites": [["Ca", "4e", 0.1678, 0.6678, 0.4967], ["Zn", "2a", 0, 0, 0], ["Si", "4e", 0.3587, 0.8587, 0.0669], ["O", "2c", 0, 0.5, 0.8159], ["O", "4e", 0.3581, 0.8581, 0.746], ["O", "8f", 0.0823, 0.1849, 0.7774]], "relaxed_in": "HSE06+D3", "starting_structure": "a measured one from the Crystallography Open Database"}, "notes_on_the_results": {"notes": ["Electronic permittivity ε∞, with the ions held: 2.79 in the plane of a and b and 2.76 along c, with a mean of 2.78. Well below the gap and above the vibrations, the mean gives a refractive index of 1.667, and the birefringence is 0.007, with the lower index for a field along c.", "Born charges in e, as means over directions: Ca +2.43 (principal values +2.19, +2.38 and +2.71), Zn +2.01 (principal values +1.66, +2.18 and +2.18), Si +2.89, O1 −1.92 (principal values −2.84, −1.54 and −1.37), O2 −1.76 (principal values −2.20, −1.62 and −1.46), O3 −1.80 (principal values −2.20, −1.69 and −1.51).", "Static permittivity, with the ions free and the cell held: 12.1 in the plane of a and b and 7.05 along c, with a mean of 10.4. Of the 7.63 that the ions add to the mean, 3.65 comes from the vibration at 127 cm⁻¹ (kinetic energy 44% Ca, 32% O and 16% Zn). The lowest vibration that adds 0.1 or more is at 70 cm⁻¹ (51% O, 24% Ca and 18% Zn), and adds 0.21. The polar vibrations' mean frequency, weighted by what each adds and taken over inverse squares, is 152 cm⁻¹.", "Optical vibrations at Γ, without the longitudinal shift, run from 62 to 1051 cm⁻¹, and number 69. The lowest one's kinetic energy is 48% Ca and 48% O, and the highest one's 73% O and 27% Si. With the field that a long polar wave brings, the highest frequency in any direction is 1116 cm⁻¹, and that vibration's kinetic energy is 52% O and 48% Si."]}, "run_times": {"this_calculation": ["Our DFT code, HSE06+D3 DFPT Γ-point phonons with their ground state (24 atoms, 16 k-points): 8.3 min on 16 vCPUs (Intel Xeon).", "Our DFT code, r²SCAN DFPT Γ-point phonons with their ground state, 2 runs (24 atoms): 20 s (16 k-points) and 68 s (45 k-points) on 16 vCPUs.", "Our DFT code, HSE06 single point (24 atoms, 8 k-points): 13 s on 16 vCPUs (AMD EPYC).", "Our DFT code, HSE06 DFPT permittivity and Born charges with their ground state (24 atoms, 8 k-points): 2.9 min on 16 vCPUs (Intel Xeon).", "Together these used 3.4 vCPU-hours."]}}